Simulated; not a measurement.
{"formula": "Ca2SeS", "space_group": "P4/nmm", "property": "electric field gradients and quadrupole couplings", "method": {"name": "r²SCAN", "program": "dft", "known_error": "In our tests on 74 crystals, 83 quadrupole couplings of various elements lay typically 10% from the measured ones, and within 25% four times in five, though small ones can be far off."}, "notes": ["The gradients are for atoms at rest. Vzz is the tensor's principal value of largest size. A coupling is the size of eQVzz/h, for the isotope's tabulated quadrupole moment Q (Stone, IAEA, INDC(NDS)-0833, 2021). A site's number counts its element's sites in the structure's order.", "The remaining notes are on the crystal's structure and ground state.", "The gap in r²SCAN is typically 20 to 30% too narrow, by our tests."], "structure": {"origin_choice": 2, "cell": {"a": 4.117, "c": 11.626}, "sites": [["Ca", "2c", 0.25, 0.25, 0.1198], ["Ca", "2c", 0.25, 0.25, 0.6309], ["Se", "2c", 0.25, 0.25, 0.3731], ["S", "2c", 0.25, 0.25, 0.8774]], "relaxed_in": "r²SCAN", "starting_structure": "a calculated one from the Open Quantum Materials Database"}, "values": {"sites": {"Ca1": {"Vzz_1e21_V_per_m2": -0.74, "asymmetry": 0.0, "isotope": "43Ca", "quadrupole_coupling_size_MHz": 0.734, "highest_NQR_line_MHz": 0.157}, "Ca2": {"Vzz_1e21_V_per_m2": 0.57, "asymmetry": 0.0, "isotope": "43Ca", "quadrupole_coupling_size_MHz": 0.567, "highest_NQR_line_MHz": 0.121}, "Se": {"Vzz_1e21_V_per_m2": 1.23, "asymmetry": 0.0}, "S": {"Vzz_1e21_V_per_m2": -0.65, "asymmetry": 0.0, "Vzz_axis": "along c (towards a neighbouring Ca)", "isotope": "33S", "quadrupole_coupling_size_MHz": 1.1, "highest_NQR_line_MHz": 0.549}}}, "ground_state": {"method": "r²SCAN", "program": "dft", "energy_above_hull_meV_per_atom": 11, "magnetic_order": "none"}, "notes_on_the_results": {"notes": ["By Löwdin's projections, S's p orbital along the axis of Vzz holds 1.67 electrons, and the two across it 1.66 each on average. These counts move charge from anions to cations, so they compare only between sites with like neighbours, and to about 0.03 electron. In our tests an imbalance of under 0.2 electron followed the gradient poorly."]}, "run_times": {"this_property": ["r²SCAN single point with electric field gradients (8 atoms, 196 k-points): 7 s on 4 vCPUs (AMD EPYC).", "r²SCAN single point (8 atoms, 196 k-points): 10 s on 4 vCPUs (AMD EPYC).", "Together these used 68 vCPU-seconds."]}}